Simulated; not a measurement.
{"formula": "MgSn(SO4)2", "space_group": "C2/m", "property": "refractive index and optical absorption", "method": {"name": "r²SCAN by independent particles, moved to HSE06's gap, without excitons, local fields, phonons or spin–orbit coupling", "program": "dft", "known_error": "In our tests on 54 crystals with direct gaps over 1.2 eV, it missed the refractive index measured below the gap by 3% on average, while Abbe numbers were about a quarter too high, and absorption near the edge was often only half the measured."}, "notes": ["Coordinates of k are in the reciprocal axes of the conventional cell.", "The remaining notes are on the crystal's structure and ground state.", "The gap in r²SCAN is typically 20 to 30% too narrow, by our tests."], "caution": "Some of these results are doubtful; see the notes after them.", "values": {"refractive_index_at_long_wavelengths": 1.75, "electronic_permittivity": 3.06, "refractive_index_at_589_nm": 1.78, "refractive_index_at_589_nm_by_polarisation": {"at 9° from a": 1.77, "along b": 1.77, "nearly perpendicular to the ab plane": 1.79}, "birefringence_at_long_wavelengths": 0.028, "birefringence_at_589_nm": 0.027, "abbe_number": 39, "onset_of_direct_absorption_at_1_per_μm_eV": 5.62, "onset_above_band_gap_eV": 0.22, "onset_of_direct_absorption_at_10_per_μm_eV": 5.63, "direct_absorption_at_589_nm_per_μm": 0, "efficiency_of_an_ideal_solar_cell_0.5_μm_thick_by_direct_absorption_percent": 0.0}, "structure": {"cell": {"a": 8.174, "b": 5.226, "c": 7.344, "beta": 92.96}, "sites": [["Mg", "2a", 0, 0, 0], ["Sn", "2c", 0, 0, 0.5], ["S", "4i", 0.3643, 0, 0.223], ["O", "4i", 0.2382, 0, 0.0764], ["O", "4i", 0.2991, 0, 0.4071], ["O", "8j", 0.0307, 0.2678, 0.7925]], "relaxed_in": "r²SCAN", "starting_structure": "a calculated one from the Alexandria database"}, "ground_state": {"method": "r²SCAN", "program": "dft", "energy_above_hull_meV_per_atom": 51, "magnetic_order": "none"}, "notes_on_the_results": {"notes": ["Every transition is moved up by 0.84 eV, which makes the least direct gap 5.62 eV, as in HSE06. The band gap in HSE06 is 5.40 eV, and without phonons nothing is absorbed between the two.", "The transition across r²SCAN's least direct gap, at the zone-boundary point k = (0.5, 0.5, 0), is allowed: its Kane energy 2|p|²/m is 1.55 eV, as a mean over polarisations.", "Some polarisation reaches 1 per μm at 5.62 eV, and at 5.83 eV all of them do, a spread of 0.22 eV. The first polarisation lies along b and the last at 15° from c, 90° apart.", "Up to 13 eV, the mean ε₂, smoothed, has peaks of 3.2 at 6.3 eV, 4.5 at 7.5 eV, 2.1 at 8.5 eV and 3.9 at 11.3 eV.", "Spin–orbit coupling, which is left out, narrows the least direct gap by 0.07 eV, and may move the onsets by as much.", "The onsets share the error of HSE06's gap. In our tests on crystals other than halides to which it gave 4 to 6 eV, HSE06 missed 14 measured band gaps by 0.4 eV on average, nearly always too narrow, and 28 edges of absorption by as much, either way."]}, "run_times": {"this_property": ["HSE06 single point with band energies (12 atoms, 36 k-points, bands at 6 k-points): 15 s on 16 vCPUs (AMD EPYC).", "r²SCAN single point with independent-particle optics, 2 runs (12 atoms, 108 k-points): 11 s (1 k-point for the optics, 23 empty bands) and 4.0 min (35 empty bands) on 4 vCPUs (AMD EPYC).", "Together these used 21 vCPU-minutes."]}}